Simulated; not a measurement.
{"formula": "Pd6CuIn3", "space_group": "P2_1/m", "property": "orbital make-up of the electronic states", "method": {"name": "r²SCAN, with Löwdin's projections of the states", "program": "our DFT code", "known_error": "In our tests on 61 crystals, our DFT code and VASP agreed within 0.05 eV on a centre and 1 point on a share nine times in ten, but another choice of orbitals often changes a share by 10 to 60% of itself, and typically moves a centre by 0.1 eV, or by 0.3 for an early metal's d and 0.7 for a metal's p."}, "notes": ["Our DFT code projects the states on free atoms' orbitals, made orthogonal by Löwdin's method, and our own script averages over energy, so counts and shares are approximate.", "A shell's centre is the mean energy of the middle 80% of its filled states, over all its element's atoms, and its marks are the means around their 10% and 90% points. Its count includes its share of the bonds, so a formally empty shell has one too.", "Energies are from the Fermi level, and states are counted down to −12 eV, or −17 for In 5s and In 5p. A shell may have gaps between its marks, so its centre is a mean and needn't be a level. Weight in a distant band can pull a mark far out, and the centre too.", "Densities of states are of both spins, and are converged to about 5%, except beside narrow peaks and in dips. Those at the Fermi level are averaged over about 0.1 eV, so beside a steep edge they take in its tail.", "The rest of the states lies in shells that aren't named, such as most elements' outer s, or in no orbital, as between the atoms. Most metals' empty p shells aren't projected on, so their neighbours' counts and shares take in part of that weight.", "These states are calculated without spin–orbit coupling, which would split In 5p."], "structure": {"cell": {"a": 7.504, "b": 4.628, "c": 9.955, "beta": 112.08}, "sites": [["Pd", "2e", 0.0153, 0.25, 0.1775], ["Pd", "2e", 0.0146, 0.25, 0.6795], ["Pd", "2e", 0.237, 0.25, 0.483], ["Pd", "2e", 0.4326, 0.25, 0.2959], ["Pd", "2e", 0.6098, 0.25, 0.0773], ["Pd", "2e", 0.8046, 0.25, 0.8634], ["Cu", "2e", 0.6214, 0.25, 0.5776], ["In", "2e", 0.2029, 0.25, 0.9873], ["In", "2e", 0.4257, 0.25, 0.7768], ["In", "2e", 0.8376, 0.25, 0.3865]], "relaxed_in": "r²SCAN", "starting_structure": "a calculated one from the Alexandria database"}, "values": {"filled_shells": {"Pd 4d": {"electrons_per_atom": 9.4, "centre_eV": -2.93, "lower_mark_eV": -4.6, "upper_mark_eV": -1.3}, "Cu 3d": {"electrons_per_atom": 9.8, "centre_eV": -2.23, "lower_mark_eV": -3.8, "upper_mark_eV": -1.3}, "In 5s": {"electrons_per_atom": 1.0, "centre_eV": -6.54, "lower_mark_eV": -8.8, "upper_mark_eV": -1.9}, "In 5p": {"electrons_per_atom": 2.0, "centre_eV": -3.85, "lower_mark_eV": -7.1, "upper_mark_eV": -0.7}}, "states_at_the_fermi_level_per_eV_per_atom": 0.31, "mean_states_per_eV_per_atom_in_ranges_from_the_fermi_level": {"−1.5 to 0 eV": 0.77, "−0.3 to 0 eV": 0.36, "0 to 0.3 eV": 0.31, "0 to 1.5 eV": 0.31}, "shares_at_the_fermi_level_percent": {"Pd 4d": 43, "In 5p": 30, "In 5s": 7, "Cu 3d": 4, "the rest": 16}, "states_at_the_fermi_level_per_eV_per_atom_of_its_element": {"Pd 4d": 0.23, "Cu 3d": 0.13, "In 5s": 0.068, "In 5p": 0.31}}, "ground_state": {"method": "r²SCAN", "program": "our DFT code", "energy_above_hull_meV_per_atom": 58, "magnetic_order": "none"}, "notes_on_the_results": {"notes": ["Within 1.5 eV of the Fermi level the density of states, per eV and atom and averaged over about 0.1 eV, is highest (1.77) at the lower end of that range. Within 1.5 eV of the Fermi level it is lowest (0.29) at +1.35 eV."]}, "run_times": {"this_property": ["Our DFT code, r²SCAN single point with density of states (20 atoms, 160 k-points, 980-point k-mesh for the density of states): 81 s on 16 vCPUs (AMD EPYC)."]}}